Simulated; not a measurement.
{"formula": "LiGaSnSe4", "space_group": "I-4", "property": "refractive index and optical absorption", "method": {"name": "r²SCAN+rVV10 by independent particles, moved to HSE06's gap, without excitons, local fields, phonons or spin–orbit coupling", "program": "dft", "known_error": "In our tests on 54 crystals with direct gaps over 1.2 eV, it missed the refractive index measured below the gap by 3% on average, while Abbe numbers were about a quarter too high, and absorption near the edge was often only half the measured."}, "notes": ["The onsets share the error of HSE06's gap. In our tests on 150 semiconductors to which it gave 1 to 4 eV, HSE06 missed the measured gap by 0.3 eV on average, and was up to about 1 eV too narrow in ionic ones.", "The remaining notes are on the crystal's structure and ground state.", "The gap in r²SCAN+rVV10 is typically 20 to 30% too narrow, by our tests.", "With spin–orbit coupling a gap in r²SCAN+rVV10 is usually too narrow, so it needn't be nearer the real one than the gap without."], "caution": "Some of these results are doubtful; see the notes after them.", "values": {"refractive_index_at_long_wavelengths": 2.51, "electronic_permittivity": 6.32, "refractive_index_at_589_nm": 2.74, "refractive_index_at_589_nm_by_polarisation": {"across c": 2.72, "along c": 2.78}, "birefringence_at_long_wavelengths": 0.022, "birefringence_at_589_nm": 0.051, "abbe_number": null, "onset_of_direct_absorption_at_1_per_μm_eV": 2.65, "onset_above_band_gap_eV": 0.02, "onset_of_direct_absorption_at_10_per_μm_eV": 3.06, "direct_absorption_at_589_nm_per_μm": 0, "efficiency_of_an_ideal_solar_cell_0.5_μm_thick_by_direct_absorption_percent": 9.6}, "structure": {"cell": {"a": 5.821, "c": 10.772}, "sites": [["Li", "2a", 0, 0, 0], ["Ga", "2c", 0, 0.5, 0.25], ["Sn", "2b", 0, 0, 0.5], ["Se", "8g", 0.245, 0.2547, 0.639]], "relaxed_in": "r²SCAN+rVV10", "starting_structure": "a calculated one, made by putting other elements into a structure from the Materials Project or the Crystallography Open Database and relaxing it with the learned potential PET-OMat"}, "ground_state": {"method": "r²SCAN+rVV10", "program": "dft", "energy_above_hull_meV_per_atom": 25, "magnetic_order": "none"}, "notes_on_the_results": {"notes": ["Every transition is moved up by 0.51 eV, which makes the least direct gap 2.64 eV, as in HSE06. That is also its band gap, to within 0.02 eV.", "The transition across r²SCAN+rVV10's least direct gap, at Γ, is allowed: its Kane energy 2|p|²/m is 7.79 eV, as a mean over polarisations. That is summed over the 3 transitions within about 0.03 eV of the lowest.", "Up to 10 eV, the mean ε₂, smoothed by 0.1 eV, has peaks of 6.1 at 3.3 eV, 6.6 at 4.4 eV and 10 at 5.7 eV.", "The mean index rises by 0.2705 from 656 to 486 nm, for an Abbe number of 6.4, which doesn't count, since the crystal absorbs at or near those wavelengths.", "Sunlight (AM1.5G) offers 4.7 mA/cm² above the band gap of 2.63 eV, of which a film 500 nm thick on a mirror, with no reflection at its front, absorbs 4.5. With only the radiative loss of a perfect absorber with that gap, a film's efficiency would be 9.6%.", "Spin–orbit coupling, which is left out, narrows the least direct gap by 0.14 eV, and may move the onsets by as much."]}, "run_times": {"this_property": ["HSE06 single point with band energies (7 atoms, 4×4×4 k-mesh, bands at 2 k-points): 10 s on 16 vCPUs (AMD EPYC 9R45).", "r²SCAN+rVV10 single point with independent-particle optics (7 atoms, 5×5×5 k-mesh, 81 bands, k·p interpolation between the k-points): 42 s on 4 vCPUs (Intel Xeon).", "r²SCAN+rVV10 single point with independent-particle optics (7 atoms, 5×5×5 k-mesh, 1 k-point for the optics, 14 empty bands): 45 s on 4 vCPUs (Intel Xeon).", "Together these used 8.5 vCPU-minutes."]}}